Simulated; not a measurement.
{"material": "amorphous Ga₀.₆Ta₀.₄O₁.₉ on monolayer MoSe₂", "family": "amorphous insulators on monolayer channels", "design": {"channel": "MoSe2", "host": "Ga", "guest": "Ta", "share": 0.4, "nitrogen": 0}, "what": "one periodic stack of amorphous Ga₀.₆Ta₀.₄O₁.₉ and monolayer MoSe₂, with two interfaces", "formula": "Ga26Mo12Ta18H8O88Se24", "method": "A stack is periodic, with one perfect trigonal prismatic sheet of 12 formula units between the two faces of a film of the insulator. The film was melted and quenched alone by the learned potential PET-MAD, with every mass set to 25 u, and four hydrogens on each face, which extra anions balance (two H₂O in an oxide). Restraints kept it within 21 Å, the anions apart, and each hydrogen on an anion near its face. That potential, with D3's dispersion, laid the sheet on the film and set the stack's height. Then r²SCAN+rVV10 relaxed its atoms for up to about eight steps at Γ, and r²SCAN at one other k-point lined up the sheet and the film's middle by the potentials at their atoms. The insulator's edges are medians over 6 cells of the glass alone, which PET-MAD quenched and r²SCAN relaxed. They are from PBE0 with 1/ε∞ of exact exchange, in one snapshot of PET-MAD's zero-point and 300 K vibrations. The sheet is cut from the 2H crystal, as r²SCAN+rVV10 relaxes that. Its edges are the free sheet's in HSE06, each moved as spin–orbit coupling moves r²SCAN's. The code is our DFT code, but for the crystal, the spin–orbit shifts and the glass's ε∞, which are VASP's.", "check_against_measurements": {"summary": "This method failed its check, against 20 barriers for holes by photoemission on MoS₂ and WS₂ of one or more layers. A change of insulator was 1.31 eV off (root mean square), where 0.5 was allowed and predicting no change gives 1.28. The values were 1.0 eV off, and the worst, one each of TiO₂ and ZnO, 2.5 eV. Three changes of channel on silica were 0.95 eV off, against 0.57. Six conduction edges by internal photoemission were from 0.4 eV too low to 1.4 eV too high. These figures are from before hydrogen was tethered to the anions in the melt. The channel's gap, which the barrier for electrons subtracts, is unchecked, as are the density, the permittivity and the bonds.", "properties": {}}, "caveats": ["The barriers rest on the dipoles of the film's faces, which the potential and the assumed amount of hydrogen set, and the standard errors leave that out. The potential feels no long-range field, and nothing keeps a film unpolarised. So a stack's barriers are for the film's middle, between faces whose own can differ by 2 eV. An insulator that is grown on a sheet may meet it quite differently, and its screening of the sheet's gap isn't included.", "A stack has a gap if r²SCAN gives it over 0.3 eV at its one k-point. The others are averaged in, and the mean is unsound if they are the majority.", "By our own rule, a cell is partly crystallised if its cations' strongest Bragg peak is over half a perfect crystal's. Glassy ones have 0.15 to 0.4 of it, and some lie between.", "The hybrid's gaps of these glasses can miss those of real films by about 2 eV either way. Silica's is 9.9 eV against a measured 8.9 (Afanas'ev and Stesmans, 2000).", "The quick quench leaves defects in some films, such as molecules of water, or silicon with under four anions."], "this_stack": {"electron_barrier_ev": 1.526, "hole_barrier_ev": 2.567, "r2scan_gap_at_one_k_point_ev": 1.995}, "mean_of_all_stacks": {"electron_barrier_ev": 0.911, "hole_barrier_ev": 3.182, "percent_with_a_gap": 100.0}, "partly_crystallised": false, "strongest_bragg_peak_of_the_cations": 0.251, "closest_pair_across_without_hydrogen": {"atoms": "Se–O", "angstrom": 3.02}, "hydrogens_on_no_anion": 0, "oxygens_with_two_or_more_hydrogens": 0, "quench_ps": 14.7, "structure_from_learned_potential": {"lattice_angstrom": [[11.46, 0.0, 0.0], [-5.73, 9.924, 0.0], [0.0, 0.0, 27.032]], "sites_fractional": [["Mo", 0.171, 0.6562, 0.0634], ["Se", 0.8385, 0.3219, 0.0038], ["Se", 0.8367, 0.3213, 0.1255], ["Mo", 0.3373, 0.9899, 0.0641], ["Se", 0.0034, 0.6559, 0.003], ["Se", 0.0056, 0.6561, 0.1257], ["Mo", 0.1714, 0.1557, 0.0646], ["Se", 0.8377, 0.8226, 0.0038], ["Se", 0.8378, 0.8227, 0.1265], ["Mo", 0.3399, 0.4895, 0.0636], ["Se", 0.0035, 0.1541, 0.0036], ["Se", 0.0046, 0.1557, 0.1258], ["Mo", 0.5047, 0.8221, 0.0637], ["Se", 0.1712, 0.4884, 0.0024], ["Se", 0.1718, 0.4874, 0.1228], ["Mo", 0.5047, 0.3222, 0.0651], ["Se", 0.17, 0.9888, 0.003], ["Se", 0.1715, 0.9899, 0.1258], ["Mo", 0.6711, 0.6573, 0.0651], ["Se", 0.3392, 0.3217, 0.0034], ["Se", 0.3382, 0.3235, 0.1258], ["Mo", 0.8372, 0.9884, 0.0649], ["Se", 0.5059, 0.6563, 0.0024], ["Se", 0.5034, 0.6561, 0.1258], ["Mo", 0.6708, 0.155, 0.0646], ["Se", 0.3378, 0.8233, 0.0024], ["Se", 0.3386, 0.8241, 0.1239], ["Mo", 0.8388, 0.4893, 0.0648], ["Se", 0.505, 0.1566, 0.0033], ["Se", 0.5038, 0.1549, 0.1261], ["Mo", 0.0043, 0.8228, 0.0648], ["Se", 0.6712, 0.4904, 0.0046], ["Se", 0.6717, 0.4899, 0.1263], ["Mo", 0.0035, 0.3208, 0.0639], ["Se", 0.672, 0.9895, 0.0031], ["Se", 0.6697, 0.9879, 0.1258], ["O", 0.0825, 0.0561, 0.6996], ["Ga", 0.3416, 0.7991, 0.2549], ["O", 0.8516, 0.1478, 0.5783], ["O", 0.7886, 0.2743, 0.4946], ["O", 0.4258, 0.0829, 0.3132], ["Ta", 0.5862, 0.6328, 0.4029], ["Ta", 0.4897, 0.706, 0.7855], ["O", 0.3468, 0.932, 0.5258], ["O", 0.2616, 0.6376, 0.2169], ["O", 0.3604, 0.1395, 0.4069], ["O", 0.8403, 0.393, 0.3948], ["Ta", 0.9986, 0.829, 0.8425], ["O", 0.2888, 0.6707, 0.3065], ["O", 0.2384, 0.6776, 0.4824], ["O", 0.0072, 0.9685, 0.6047], ["Ga", 0.7651, 0.2513, 0.563], ["O", 0.1083, 0.4026, 0.4278], ["O", 0.591, 0.1254, 0.7468], ["Ta", 0.7019, 0.0764, 0.7779], ["O", 0.9597, 0.1446, 0.2697], ["O", 0.2989, 0.0839, 0.6142], ["O", 0.3332, 0.7085, 0.7413], ["O", 0.0146, 0.375, 0.3185], ["Ga", 0.3167, 0.075, 0.5476], ["O", 0.7179, 0.1964, 0.2584], ["O", 0.6227, 0.3406, 0.4293], ["O", 0.8313, 0.8922, 0.5269], ["O", 0.8365, 0.7214, 0.2764], ["Ga", 0.2606, 0.9967, 0.283], ["O", 0.6311, 0.1345, 0.3642], ["O", 0.101, 0.1942, 0.3688], ["Ga", 0.5157, 0.455, 0.7951], ["Ta", 0.1755, 0.1842, 0.8351], ["Ga", 0.2921, 0.687, 0.673], ["Ta", 0.9559, 0.8443, 0.5557], ["O", 0.7993, 0.1057, 0.4227], ["O", 0.5781, 0.635, 0.8228], ["Ga", 0.1605, 0.1159, 0.6387], ["O", 0.5113, 0.8942, 0.2872], ["O", 0.0337, 0.2948, 0.6809], ["O", 0.1399, 0.6136, 0.3867], ["O", 0.3358, 0.0429, 0.7089], ["O", 0.4727, 0.3102, 0.7517], ["Ta", 0.6878, 0.3193, 0.8427], ["Ta", 0.167, 0.7831, 0.5034], ["O", 0.6826, 0.4591, 0.8122], ["O", 0.3664, 0.3556, 0.8408], ["O", 0.6059, 0.9018, 0.8036], ["O", 0.6561, 0.81, 0.4332], ["O", 0.8521, 0.4153, 0.5949], ["Ga", 0.4137, 0.464, 0.6888], ["O", 0.7856, 0.229, 0.8219], ["O", 0.5906, 0.1238, 0.5703], ["Ga", 0.4479, 0.7646, 0.3436], ["O", 0.3336, 0.5552, 0.6538], ["O", 0.0893, 0.4028, 0.5704], ["Ga", 0.5328, 0.0169, 0.5159], ["O", 0.832, 0.7112, 0.8714], ["Ga", 0.2487, 0.5823, 0.4309], ["O", 0.281, 0.9056, 0.2319], ["O", 0.1976, 0.1135, 0.2772], ["O", 0.8835, 0.6877, 0.5954], ["Ga", 0.5845, 0.0807, 0.2976], ["O", 0.1175, 0.7315, 0.7489], ["O", 0.6775, 0.8442, 0.617], ["O", 0.1406, 0.8341, 0.4353], ["O", 0.4809, 0.471, 0.4368], ["Ta", 0.0005, 0.7699, 0.7082], ["O", 0.1167, 0.5616, 0.649], ["Ga", 0.965, 0.7113, 0.3094], ["O", 0.5421, 0.0823, 0.4527], ["O", 0.1011, 0.688, 0.5646], ["O", 0.909, 0.5967, 0.6838], ["Ta", 0.9747, 0.5842, 0.6161], ["Ta", 0.161, 0.3916, 0.633], ["O", 0.4074, 0.6396, 0.3998], ["O", 0.1563, 0.2624, 0.8953], ["O", 0.3801, 0.8698, 0.3804], ["Ga", 0.94, 0.7696, 0.4319], ["Ga", 0.306, 0.9511, 0.6509], ["Ga", 0.7433, 0.9659, 0.5685], ["O", 0.7455, 0.6413, 0.4356], ["O", 0.7322, 0.3711, 0.9085], ["O", 0.255, 0.2637, 0.4629], ["Ga", 0.75, 0.5015, 0.396], ["O", 0.5168, 0.1869, 0.8378], ["Ga", 0.8908, 0.2593, 0.2695], ["Ta", 0.4238, 0.2819, 0.4514], ["O", 0.3774, 0.847, 0.6428], ["Ta", 0.4178, 0.1296, 0.7652], ["O", 0.8315, 0.0814, 0.7379], ["O", 0.0525, 0.0052, 0.8638], ["Ta", 0.8037, 0.9656, 0.4585], ["O", 0.927, 0.925, 0.43], ["O", 0.9215, 0.658, 0.3759], ["O", 0.0212, 0.6011, 0.2775], ["O", 0.9662, 0.8277, 0.7777], ["O", 0.9844, 0.1487, 0.4864], ["O", 0.9649, 0.728, 0.4978], ["O", 0.5915, 0.7762, 0.7222], ["O", 0.1421, 0.2298, 0.5929], ["Ta", 0.7183, 0.2219, 0.4313], ["Ta", 0.1262, 0.216, 0.3008], ["Ga", 0.1581, 0.512, 0.2737], ["O", 0.2758, 0.3144, 0.6638], ["O", 0.5856, 0.5608, 0.664], ["Ga", 0.0152, 0.1573, 0.7223], ["Ta", 0.679, 0.746, 0.6711], ["Ga", 0.1041, 0.2382, 0.434], ["O", 0.6373, 0.534, 0.3524], ["O", 0.5888, 0.7206, 0.3374], ["O", 0.0099, 0.3982, 0.2251], ["Ga", 0.0108, 0.4386, 0.3791], ["O", 0.1373, 0.856, 0.3259], ["O", 0.3696, 0.9424, 0.7972], ["Ga", 0.6615, 0.6382, 0.2931], ["Ga", 0.0216, 0.2283, 0.5469], ["O", 0.2629, 0.1036, 0.8035], ["Ga", 0.1938, 0.7903, 0.3773], ["O", 0.3498, 0.6896, 0.8307], ["O", 0.1407, 0.9478, 0.5291], ["O", 0.1226, 0.7676, 0.8476], ["O", 0.653, 0.9536, 0.511], ["O", 0.5484, 0.5586, 0.2425], ["O", 0.2311, 0.3926, 0.2774], ["O", 0.4246, 0.5209, 0.7532], ["O", 0.0838, 0.2141, 0.787], ["O", 0.8489, 0.7975, 0.6932], ["Ta", 0.2535, 0.7665, 0.7965], ["Ga", 0.4491, 0.0563, 0.3834], ["O", 0.4334, 0.2242, 0.5152], ["O", 0.1177, 0.83, 0.6557], ["H", 0.4558, 0.5123, 0.2535], ["H", 0.9617, 0.5568, 0.25], ["H", 0.0413, 0.3629, 0.1992], ["H", 0.2042, 0.641, 0.1916], ["H", 0.7417, 0.6781, 0.8571], ["H", 0.7207, 0.4313, 0.9307], ["H", 0.3663, 0.4145, 0.8664], ["H", 0.1006, 0.2186, 0.9239]]}, "structure_after_r2scan": {"lattice_angstrom": [[11.46, 0.0, 0.0], [-5.73, 9.924, 0.0], [0.0, 0.0, 27.032]], "sites_fractional": [["Mo", 0.1916, 0.6514, 0.064], ["Se", 0.8582, 0.3175, 0.003], ["Se", 0.8554, 0.3154, 0.1253], ["Mo", 0.3576, 0.9854, 0.0639], ["Se", 0.0243, 0.6514, 0.003], ["Se", 0.0252, 0.6512, 0.1262], ["Mo", 0.1916, 0.1514, 0.0642], ["Se", 0.8581, 0.818, 0.0032], ["Se", 0.8579, 0.8185, 0.1267], ["Mo", 0.3597, 0.4845, 0.0637], ["Se", 0.0237, 0.1499, 0.0032], ["Se", 0.0247, 0.151, 0.126], ["Mo", 0.5247, 0.8174, 0.0636], ["Se", 0.1917, 0.4844, 0.0024], ["Se", 0.1922, 0.4825, 0.124], ["Mo", 0.5241, 0.3169, 0.0647], ["Se", 0.19, 0.984, 0.0026], ["Se", 0.1918, 0.9856, 0.126], ["Mo", 0.6912, 0.6529, 0.0649], ["Se", 0.3589, 0.3173, 0.0026], ["Se", 0.3582, 0.3179, 0.126], ["Mo", 0.8574, 0.9839, 0.0645], ["Se", 0.5256, 0.6514, 0.0023], ["Se", 0.5238, 0.6518, 0.1261], ["Mo", 0.6899, 0.1502, 0.0639], ["Se", 0.3575, 0.8181, 0.0023], ["Se", 0.3599, 0.8205, 0.1245], ["Mo", 0.8586, 0.4844, 0.0647], ["Se", 0.5239, 0.1512, 0.0025], ["Se", 0.5238, 0.1501, 0.1261], ["Mo", 0.0245, 0.8182, 0.0648], ["Se", 0.6913, 0.4862, 0.0046], ["Se", 0.6912, 0.4848, 0.1263], ["Mo", 0.0238, 0.3168, 0.0639], ["Se", 0.6916, 0.9843, 0.0025], ["Se", 0.6902, 0.9837, 0.1257], ["O", 0.0703, 0.0281, 0.6975], ["Ga", 0.3389, 0.807, 0.2562], ["O", 0.846, 0.1462, 0.5791], ["O", 0.7838, 0.2784, 0.497], ["O", 0.4238, 0.0898, 0.3145], ["Ta", 0.5817, 0.6381, 0.403], ["Ta", 0.4757, 0.6957, 0.7844], ["O", 0.3428, 0.9367, 0.5265], ["O", 0.2566, 0.6448, 0.2184], ["O", 0.356, 0.146, 0.4076], ["O", 0.8388, 0.3999, 0.397], ["Ta", 0.9887, 0.8247, 0.841], ["O", 0.2845, 0.6801, 0.3084], ["O", 0.2331, 0.6807, 0.4846], ["O", 0.001, 0.9802, 0.603], ["Ga", 0.7636, 0.2562, 0.5655], ["O", 0.1062, 0.4071, 0.4297], ["O", 0.5857, 0.1132, 0.7431], ["Ta", 0.6946, 0.0633, 0.7757], ["O", 0.9608, 0.1536, 0.2704], ["O", 0.3001, 0.0895, 0.6132], ["O", 0.3144, 0.693, 0.7401], ["O", 0.0139, 0.3816, 0.3198], ["Ga", 0.312, 0.0806, 0.5461], ["O", 0.7177, 0.2045, 0.2605], ["O", 0.6193, 0.3468, 0.4301], ["O", 0.8231, 0.8936, 0.5263], ["O", 0.8339, 0.7338, 0.2792], ["Ga", 0.2584, 0.0052, 0.2842], ["O", 0.6288, 0.142, 0.366], ["O", 0.1006, 0.2015, 0.3701], ["Ga", 0.5148, 0.4497, 0.794], ["Ta", 0.1741, 0.1763, 0.8337], ["Ga", 0.2794, 0.6787, 0.672], ["Ta", 0.9492, 0.849, 0.5554], ["O", 0.7992, 0.1152, 0.4231], ["O", 0.569, 0.6271, 0.821], ["Ga", 0.1592, 0.1161, 0.6368], ["O", 0.5084, 0.9017, 0.2889], ["O", 0.0145, 0.271, 0.6804], ["O", 0.1371, 0.6185, 0.3887], ["O", 0.3348, 0.0407, 0.7062], ["O", 0.4745, 0.306, 0.7498], ["Ta", 0.6853, 0.3101, 0.842], ["Ta", 0.1622, 0.7872, 0.5046], ["O", 0.68, 0.4509, 0.812], ["O", 0.3673, 0.3453, 0.8399], ["O", 0.5958, 0.89, 0.8025], ["O", 0.6531, 0.8173, 0.4322], ["O", 0.8419, 0.4206, 0.5985], ["Ga", 0.4002, 0.4502, 0.6889], ["O", 0.7771, 0.2148, 0.8195], ["O", 0.5892, 0.1242, 0.5725], ["Ga", 0.4448, 0.7724, 0.3451], ["O", 0.3175, 0.5407, 0.6543], ["O", 0.0701, 0.3963, 0.5732], ["Ga", 0.5296, 0.0239, 0.5165], ["O", 0.8208, 0.7128, 0.8696], ["Ga", 0.2458, 0.5876, 0.4327], ["O", 0.2777, 0.9128, 0.2333], ["O", 0.1984, 0.1242, 0.2785], ["O", 0.8717, 0.6937, 0.5951], ["Ga", 0.583, 0.0886, 0.2991], ["O", 0.1282, 0.7684, 0.7429], ["O", 0.6622, 0.8365, 0.6146], ["O", 0.1368, 0.8375, 0.4365], ["O", 0.4741, 0.4744, 0.4361], ["Ta", 0.0061, 0.8074, 0.7045], ["O", 0.1021, 0.5543, 0.6505], ["Ga", 0.9625, 0.7198, 0.3104], ["O", 0.5383, 0.0908, 0.4539], ["O", 0.0913, 0.6913, 0.5657], ["O", 0.9139, 0.6243, 0.6838], ["Ta", 0.9655, 0.592, 0.6184], ["Ta", 0.143, 0.383, 0.6348], ["O", 0.4042, 0.6467, 0.4011], ["O", 0.1534, 0.2634, 0.8911], ["O", 0.3774, 0.8766, 0.3824], ["Ga", 0.9358, 0.7753, 0.4324], ["Ga", 0.3038, 0.9496, 0.6475], ["Ga", 0.7337, 0.9651, 0.5686], ["O", 0.7406, 0.6466, 0.4363], ["O", 0.721, 0.3494, 0.9089], ["O", 0.251, 0.2654, 0.466], ["Ga", 0.7468, 0.5078, 0.3967], ["O", 0.5142, 0.1802, 0.8349], ["Ga", 0.891, 0.2671, 0.2701], ["Ta", 0.4213, 0.2878, 0.4521], ["O", 0.3683, 0.8385, 0.6416], ["Ta", 0.4179, 0.1245, 0.7629], ["O", 0.8231, 0.0608, 0.7369], ["O", 0.057, 0.0016, 0.8647], ["Ta", 0.7994, 0.9715, 0.4583], ["O", 0.9238, 0.9309, 0.4305], ["O", 0.9189, 0.6638, 0.3769], ["O", 0.0163, 0.6082, 0.2788], ["O", 0.9595, 0.8369, 0.7768], ["O", 0.9805, 0.1501, 0.4869], ["O", 0.9598, 0.734, 0.4985], ["O", 0.5699, 0.7647, 0.7192], ["O", 0.1471, 0.2392, 0.5917], ["Ta", 0.7162, 0.2291, 0.4329], ["Ta", 0.1263, 0.2261, 0.3021], ["Ga", 0.1574, 0.5203, 0.2752], ["O", 0.2524, 0.2957, 0.6706], ["O", 0.5695, 0.5506, 0.6626], ["Ga", 0.0054, 0.1368, 0.7215], ["Ta", 0.6612, 0.7367, 0.6688], ["Ga", 0.1026, 0.2425, 0.4353], ["O", 0.6347, 0.5403, 0.3529], ["O", 0.583, 0.7251, 0.3379], ["O", 0.0101, 0.4083, 0.2266], ["Ga", 0.009, 0.4432, 0.3807], ["O", 0.1353, 0.8632, 0.3271], ["O", 0.3674, 0.9377, 0.7962], ["Ga", 0.6576, 0.6451, 0.2939], ["Ga", 0.0155, 0.2263, 0.5476], ["O", 0.261, 0.0974, 0.8003], ["Ga", 0.1911, 0.7949, 0.3781], ["O", 0.3384, 0.6845, 0.8281], ["O", 0.1359, 0.9526, 0.5297], ["O", 0.1056, 0.7535, 0.8425], ["O", 0.6494, 0.9598, 0.5101], ["O", 0.5438, 0.563, 0.2438], ["O", 0.233, 0.4036, 0.2797], ["O", 0.4143, 0.5093, 0.7531], ["O", 0.0798, 0.1987, 0.7841], ["O", 0.8308, 0.7968, 0.6926], ["Ta", 0.2424, 0.7645, 0.7935], ["Ga", 0.4462, 0.0633, 0.3846], ["O", 0.4349, 0.2307, 0.5158], ["O", 0.1147, 0.8401, 0.6488], ["H", 0.4509, 0.5141, 0.2547], ["H", 0.9596, 0.5662, 0.2504], ["H", 0.0429, 0.378, 0.1994], ["H", 0.1953, 0.6477, 0.1945], ["H", 0.7307, 0.6797, 0.855], ["H", 0.7133, 0.4125, 0.931], ["H", 0.3651, 0.4012, 0.8664], ["H", 0.1041, 0.2247, 0.9214]]}, "definitions": "The barrier for holes is the channel's valence edge less the insulator's, and that for electrons is the insulator's conduction edge less the channel's. By our own rule, the glass's valence edge passes over one filled level for every 20 anions, which in oxides usually puts it 0.2 to 0.7 eV under the highest, and with nitrogen can put it further. Its conduction edge passes over up to as many empty levels that are spread over fewer than ten atoms.", "run_times": ["r²SCAN and HSE06 on the channel in our DFT code, 2 runs (3 to 12 atoms): 10 to 58 s each on 16 vCPUs (AMD EPYC).", "melt, quench and vibrations of the glass with PET-MAD, 6 runs (110 atoms): 1,133 to 1,298 s each on 4 vCPUs (Intel Xeon).", "r²SCAN relaxation of the glass in our DFT code, 6 runs (110 atoms): 248 to 396 s each on 16 vCPUs (AMD EPYC, Intel Xeon).", "levels of the glass in our DFT code, once with HSE06 and twice with dielectric-dependent PBE0, 6 runs (110 atoms): 344 to 570 s each on 16 vCPUs (AMD EPYC).", "melt and quench of the film with PET-MAD, 16 runs (140 atoms): 1,173 to 3,253 s each on 4 vCPUs (AMD EPYC, Intel Xeon).", "relaxation of the sheet on the film with PET-MAD and D3, 16 runs (176 atoms): 311 to 1,115 s each on 4 vCPUs (AMD EPYC, Intel Xeon).", "r²SCAN+rVV10 relaxation of the stack in our DFT code, 16 runs (176 atoms): 82 to 268 s each on 16 vCPUs (AMD EPYC, Intel Xeon)."]}